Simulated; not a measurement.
{"formula": "Ni4Al", "space_group": "I4/m", "property": "magnetocrystalline anisotropy and orbital moments", "method": {"name": "r²SCAN with spin–orbit coupling, in the projected form, by second variation, summed by tetrahedra, without the spins' canting", "program": "dft", "known_error": "On 20 ferromagnetic metals in our tests, given their measured structures and orders, it had the measured easy direction for 16 and the anisotropy constant within a factor of two for 10, but another order can reverse its sign. r²SCAN has no unique form for spins that can tilt. On 60 random magnets with small cells, in the DFT code but with smearing, older PAW data and coarser k-meshes, the spin–orbit part in its multicollinear form, which we trust less, differed from the projected form's by a median of 21%, and had the other sign for 6."}, "notes": ["The anisotropy is for 0 K, and includes the dipolar energy. We haven't tested the orbital moments against measurements."], "caution": "The crystal's structure or ground state is in some doubt; see the notes after the results.", "structure": {"cell": {"a": 5.55, "c": 3.546}, "sites": [["Ni", "8h", 0.197, 0.3998, 0], ["Al", "2a", 0, 0, 0]], "relaxed_in": "r²SCAN", "starting_structure": "a calculated one from the Alexandria database"}, "values": {"anisotropy_constant_MJ_per_m3": -0.42, "anisotropy_energy_meV_per_magnetic_atom": -0.036, "easy_plane_at_right_angles_to": "c", "direction_is_clear_of_the_k_point_error": true, "field_that_turns_it_out_of_the_plane_T": 3.2, "spin_magnetisation_T": 0.33, "orbital_moments_μB": {"spins along c": {"Ni": 0.026}, "spins along a": {"Ni": 0.033}}}, "ground_state": {"method": "r²SCAN", "program": "dft", "energy_above_hull_meV_per_atom": 49, "magnetic_order": "ferromagnetic"}, "notes_on_the_results": {"notes": ["Spin–orbit coupling is added to the collinear state by second variation. In r²SCAN the spin moments within atomic spheres are Ni 0.44 μB.", "The spins lie in the plane at right angles to c. Along c they cost 0.0361 meV per magnetic atom more, so K = −0.42 MJ/m³, to within about 0.04 from the k-points and how they are summed.", "In meV per magnetic atom, the energy along a less that along c is made of −0.0293 from spin–orbit coupling in second variation with smearing, −0.0069 from removing the smearing and +0.0001 from the dipolar fields between the atoms (without a sample's shape). Half the change in each element's spin–orbit energy is Ni −0.0297, Al −0.0001. That splits what two elements cause together equally between them, and would add up to the first part if second order were exact.", "Orbital moments are means over a site's atoms, projected on orthogonalised (Löwdin) atomic orbitals, in second variation, and positive where parallel to the atom's spin.", "As a magnet it has no easy axis, and so no magnetic hardness.", "The dipolar part is summed over the spin density of the run without spin–orbit coupling. It leaves out each atom's field on itself, taking an atom to be all the points that lie nearest to it.", "In its projected form, r²SCAN sees the spin density only along the direction that is being tested, so a tilt of the spins away from that direction has no exchange field. Symmetry lets the spins cant when they lie along some of these directions. The projected form leaves out the energy of that canting, which can exceed the whole anisotropy, and reverse its sign.", "The finest k-mesh has 9,720 points. The directions' energies are summed on it by tetrahedra, which have no smearing but converge more slowly with the k-mesh. The density, the spin and orbital moments and the elements' shares have a Gaussian smearing of 0.1 eV. The PAW data and the cutoff, of 528 eV, are the defaults of the DFT code.", "The remaining notes are on the crystal's structure and ground state.", "DFT often gives a metal weak moments that the real one lacks, so this one's may not be real."]}, "run_times": {"this_property": ["r²SCAN single point (5 atoms, 1,215 k-points, spin-polarised): 18 s on 4 vCPUs (Intel Xeon).", "NumPy and SciPy, dipolar sum over the spin density: 2 s on 4 vCPUs (Intel Xeon).", "r²SCAN single point with force-theorem magnetic anisotropy, continued from the converged state (5 atoms, 1,215 k-points, 9,720-point k-mesh for the non-self-consistent bands, spin-polarised): 3.4 min on 4 vCPUs (Intel Xeon).", "Together these used 15 vCPU-minutes."]}}